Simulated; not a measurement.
{"formula": "Ni4ZnN", "space_group": "C2/c", "property": "orbital make-up of the electronic states", "method": {"name": "r²SCAN, with Löwdin's projections of the states", "program": "our DFT code", "known_error": "In our tests on 61 crystals, our DFT code and VASP agreed within 0.05 eV on a centre and 1 point on a share nine times in ten, but another choice of orbitals often changes a share by 10 to 60% of itself, and typically moves a centre by 0.1 eV, or by 0.3 for an early metal's d and 0.7 for a metal's p."}, "notes": ["Our DFT code projects the states on free atoms' orbitals, made orthogonal by Löwdin's method, and our own script averages over energy, so counts and shares are approximate.", "A shell's centre is the mean energy of the middle 80% of its filled states, over all its element's atoms, and its marks are the means around their 10% and 90% points. Its count includes its share of the bonds, so a formally empty shell has one too.", "What a shell has below the lowest energy that is counted, as in the 2s bands of N, O and F, is left out, so its count can be short.", "In our tests against measurement (in arXiv:1505.05245 and arXiv:2007.11150), r²SCAN put the d states of Zn and Cd 1.6 to 3.2 eV too high.", "Energies are from the Fermi level, and states are counted down to −12 eV, or −17 for Zn 3d. A shell may have gaps between its marks, so its centre is a mean and needn't be a level. Weight in a distant band can pull a mark far out, and the centre too.", "Densities of states are of both spins, and are converged to about 5%, except beside narrow peaks and in dips. Those at the Fermi level are averaged over about 0.1 eV, so beside a steep edge they take in its tail.", "The rest of the states lies in shells that aren't named, such as most elements' outer s, or in no orbital, as between the atoms. Most metals' empty p shells aren't projected on, so their neighbours' counts and shares take in part of that weight."], "structure": {"cell": {"a": 11.394, "b": 4.541, "c": 4.996, "beta": 105.88}, "sites": [["Ni", "8f", 0.0951, 0.0922, 0.9407], ["Ni", "8f", 0.1956, 0.4208, 0.6532], ["Zn", "4e", 0, 0.3906, 0.25], ["N", "4c", 0.25, 0.25, 0]], "relaxed_in": "r²SCAN", "starting_structure": "a calculated one from the Alexandria database"}, "values": {"filled_shells": {"Ni 3d": {"electrons_per_atom": 8.8, "centre_eV": -2.03, "lower_mark_eV": -4.3, "upper_mark_eV": -0.7}, "Zn 3d": {"electrons_per_atom": 10.0, "centre_eV": -7.33, "lower_mark_eV": -7.7, "upper_mark_eV": -6.9}, "N 2p": {"electrons_per_atom": 4.3, "centre_eV": -7.42, "lower_mark_eV": -8.6, "upper_mark_eV": -3.8}}, "states_at_the_fermi_level_per_eV_per_atom": 0.57, "mean_states_per_eV_per_atom_in_ranges_from_the_fermi_level": {"−1.5 to 0 eV": 1.49, "−0.3 to 0 eV": 0.62, "0 to 0.3 eV": 0.49, "0 to 1.5 eV": 0.44}, "shares_at_the_fermi_level_percent": {"Ni 3d": 75, "N 2p": 10, "the rest": 15}, "states_at_the_fermi_level_per_eV_per_atom_of_its_element": {"Ni 3d": 0.64, "Zn 3d": 0.012, "N 2p": 0.34}}, "ground_state": {"method": "r²SCAN", "program": "our DFT code", "energy_above_hull_meV_per_atom": 60, "magnetic_order": "none"}, "notes_on_the_results": {"notes": ["Within 1.5 eV of the Fermi level the density of states, per eV and atom and averaged over about 0.1 eV, is highest (2.63) at −0.95 eV. It stays above half of that from −2.68 to −0.58 eV, which reaches beyond those 1.5 eV. Within 1.5 eV of the Fermi level it is lowest (0.30) at +0.75 eV."]}, "run_times": {"this_property": ["Our DFT code, r²SCAN single point with density of states (12 atoms, 648 k-points, 3,584-point k-mesh for the density of states): 40 s on 16 vCPUs (AMD EPYC)."]}}